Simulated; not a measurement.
{"formula": "CoH10As4O16", "space_group": "P-1", "property": "electric field gradients and quadrupole couplings", "method": {"name": "r²SCAN+U+rVV10 (U = 2.3 eV on Co)", "program": "dft", "known_error": "In our tests on 74 crystals, none a known magnet or with a U, 83 quadrupole couplings lay typically 10% from the measured ones, but small ones can be far off, and in four salts with nearly degenerate d orbitals Fe's Mössbauer splittings were mostly 1.6 to 3 times too large."}, "notes": ["The gradients are for atoms at rest. Vzz is the tensor's principal value of largest size. A coupling is the size of eQVzz/h, for the isotope's tabulated quadrupole moment Q (Stone, IAEA, INDC(NDS)-0833, 2021). A site's number counts its element's sites in the structure's order.", "The gradients are those of the magnetic state, whose order, uneven filling of the orbitals or slight distortion can give a site a gradient or an asymmetry that the structure's symmetry forbids. Where it makes a site's atoms differ, the largest is given. An NQR line leaves out the hyperfine field of that order, which would split it.", "Our tests had no ²H. Where water or a CH₃, NH₃ or NH₄ group turns, a measured coupling is an average, and can be far smaller.", "The remaining notes are on the crystal's structure and ground state.", "In our tests on oxides, the gap in r²SCAN with a U missed measured ones by 0.5 eV on average, and was about as often too wide as too narrow.", "r²SCAN+U+rVV10 can choose the wrong magnetic order, or give one to a crystal that really has none."], "caution": "Some of these results are doubtful; see the notes after them.", "structure": {"cell": {"a": 5.445, "b": 7.295, "c": 8.205, "alpha": 99.9, "beta": 98.53, "gamma": 92.49}, "sites": [["Co", "1a", 0, 0, 0], ["H", "2i", 0.0085, 0.3627, 0.2401], ["H", "2i", 0.2164, 0.1377, 0.5627], ["H", "2i", 0.3509, 0.3249, 0.9562], ["H", "2i", 0.3832, 0.9036, 0.2648], ["H", "2i", 0.4144, 0.4188, 0.3588], ["As", "2i", 0.0407, 0.3251, 0.7453], ["As", "2i", 0.4221, 0.8313, 0.777], ["O", "2i", 0.0924, 0.2299, 0.5476], ["O", "2i", 0.135, 0.817, 0.823], ["O", "2i", 0.1203, 0.4858, 0.2807], ["O", "2i", 0.1197, 0.8261, 0.1744], ["O", "2i", 0.3155, 0.4082, 0.8705], ["O", "2i", 0.3458, 0.1622, 0.0646], ["O", "2i", 0.4322, 0.6456, 0.6182], ["O", "2i", 0.4494, 0.0266, 0.6868]], "relaxed_in": "r²SCAN+U+rVV10 (U = 2.3 eV on Co)", "starting_structure": "a calculated one from the Open Quantum Materials Database"}, "values": {"sites": {"Co": {"Vzz_1e21_V_per_m2": -9.61, "asymmetry": 0.9, "isotope": "59Co", "quadrupole_coupling_size_MHz": 97.6, "highest_NQR_line_MHz": 19.1}, "H1": {"Vzz_1e21_V_per_m2": 1.8, "asymmetry": 0.24, "isotope": "2H", "quadrupole_coupling_size_MHz": 0.125, "highest_NQR_line_MHz": 0.101}, "H2": {"Vzz_1e21_V_per_m2": 3.44, "asymmetry": 0.12, "isotope": "2H", "quadrupole_coupling_size_MHz": 0.238, "highest_NQR_line_MHz": 0.186}, "H3": {"Vzz_1e21_V_per_m2": 2.53, "asymmetry": 0.18, "isotope": "2H", "quadrupole_coupling_size_MHz": 0.175, "highest_NQR_line_MHz": 0.139}, "H4": {"Vzz_1e21_V_per_m2": 2.34, "asymmetry": 0.21, "isotope": "2H", "quadrupole_coupling_size_MHz": 0.161, "highest_NQR_line_MHz": 0.129}, "H5": {"Vzz_1e21_V_per_m2": 3.32, "asymmetry": 0.13, "isotope": "2H", "quadrupole_coupling_size_MHz": 0.229, "highest_NQR_line_MHz": 0.179}, "As1": {"Vzz_1e21_V_per_m2": -4.75, "asymmetry": 0.65, "Vzz_axis": "towards a neighbouring O", "isotope": "75As", "quadrupole_coupling_size_MHz": 35.8, "highest_NQR_line_MHz": 19.1}, "As2": {"Vzz_1e21_V_per_m2": -7.04, "asymmetry": 0.46, "Vzz_axis": "at 21° to its shortest bond (to O)", "isotope": "75As", "quadrupole_coupling_size_MHz": 52.9, "highest_NQR_line_MHz": 27.4}, "O1": {"Vzz_1e21_V_per_m2": -13.8, "asymmetry": 0.88, "isotope": "17O", "quadrupole_coupling_size_MHz": 8.56, "highest_NQR_line_MHz": 2.31}, "O2": {"Vzz_1e21_V_per_m2": 13.4, "asymmetry": 0.43, "isotope": "17O", "quadrupole_coupling_size_MHz": 8.32, "highest_NQR_line_MHz": 2.41}, "O3": {"Vzz_1e21_V_per_m2": 13.3, "asymmetry": 0.94, "isotope": "17O", "quadrupole_coupling_size_MHz": 8.23, "highest_NQR_line_MHz": 2.2}, "O4": {"Vzz_1e21_V_per_m2": 13.8, "asymmetry": 0.42, "isotope": "17O", "quadrupole_coupling_size_MHz": 8.56, "highest_NQR_line_MHz": 2.49}, "O5": {"Vzz_1e21_V_per_m2": 12.9, "asymmetry": 0.99, "isotope": "17O", "quadrupole_coupling_size_MHz": 8.01, "highest_NQR_line_MHz": 2.12}, "O6": {"Vzz_1e21_V_per_m2": 13.8, "asymmetry": 0.36, "isotope": "17O", "quadrupole_coupling_size_MHz": 8.56, "highest_NQR_line_MHz": 2.51}, "O7": {"Vzz_1e21_V_per_m2": -13.3, "asymmetry": 0.97, "isotope": "17O", "quadrupole_coupling_size_MHz": 8.22, "highest_NQR_line_MHz": 2.19}, "O8": {"Vzz_1e21_V_per_m2": -12.7, "asymmetry": 0.9, "isotope": "17O", "quadrupole_coupling_size_MHz": 7.87, "highest_NQR_line_MHz": 2.12}}}, "ground_state": {"method": "r²SCAN+U+rVV10", "program": "dft", "energy_above_hull_meV_per_atom": 16, "magnetic_order": "antiferromagnetic"}, "notes_on_the_results": {"notes": ["By Löwdin's projections, As1's p orbital along the axis of Vzz holds 0.64 electrons, and the two across it 0.65 each on average; As2's p orbital along the axis of Vzz holds 0.64 electrons, and the two across it 0.66 each on average. These counts move charge from anions to cations, so they compare only between sites with like neighbours, and to about 0.03 electron. In our tests an imbalance of under 0.2 electron followed the gradient poorly.", "Where the asymmetry is near 1, Vzz's sign and axis say little.", "The remaining notes are on the crystal's structure and ground state.", "The electrons with a U may settle in several states, and this is the lowest that a search found in this cell."]}, "run_times": {"this_property": ["r²SCAN+U+rVV10 single point with electric field gradients (62 atoms, 72 k-points, spin-polarised): 4.2 min on 16 vCPUs (Intel Xeon).", "r²SCAN+U+rVV10 single point (62 atoms, 72 k-points, spin-polarised): 7.5 min on 16 vCPUs (Intel Xeon).", "Together these used 3.1 vCPU-hours."]}}